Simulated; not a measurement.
{"formula": "BaSe2", "space_group": "C2/c", "property": "large polarons", "method": {"name": "r²SCAN+rVV10, by Fröhlich's model and Feynman's solution of it, from the band masses, the Born charges and the vibrations at Γ, with the response to a field in r²SCAN", "program": "dft", "known_error": "In our tests on six simple semiconductors and halides, the electrons' coupling lay within 20% of the value that follows from measurements in five (listed by Devreese, arXiv:cond-mat/0004497) and was half of it in CuCl (whose measured phonon we took from memory), and holes, edges of d or f bands and compounds of Pb, Bi or Po weren't tested."}, "notes": ["Spin–orbit coupling is left out. Where the edge is made of the p, d or f levels of Se, it can change a mass severalfold, and the other values change with the mass.", "Masses are in electron masses, at the polar phonons' energy from each band edge, and α is the Fröhlich coupling. The model leaves out short-range forces, which can trap a carrier whatever its α.", "Here k is in the reciprocal vectors of the cell that is given."], "caution": "Some of these results are doubtful; see the notes after them.", "values": {"electron_frohlich_coupling": 1.18, "electron_polaron_binding_meV": 20, "electron_polaron_mass_m_e": 0.33, "hole_frohlich_coupling": 2.77, "hole_polaron_binding_meV": 47, "hole_polaron_mass_m_e": 2.9, "mean_longitudinal_polar_phonon_meV": 16}, "structure": {"cell": {"a": 9.775, "b": 4.915, "c": 9.314, "beta": 117.87}, "sites": [["Ba", "4e", 0, 0.1279, 0.25], ["Se", "8f", 0.1567, 0.3711, 0.0271]], "relaxed_in": "r²SCAN+rVV10", "starting_structure": "a measured one from the Crystallography Open Database"}, "ground_state": {"method": "r²SCAN+rVV10", "program": "dft", "energy_above_hull_meV_per_atom": 11, "magnetic_order": "none"}, "notes_on_the_results": {"notes": ["ε∞ is 6.60 and ε₀ is 10.8, and 1/ε∞ − 1/ε₀, as a mean over directions, is 0.0641. The longitudinal polar modes that screen most lie between 9 and 19 meV.", "Electrons, at the zone-boundary point k = (1, 0, 0): the conductivity mass is 0.25, and α uses ⟨√m⟩² = 0.33. Summed over the polar modes, α is 1.18, and with a mean phonon of 17 meV the length √(ħ/2mω) is 26.5 Å. The polaron is bound by 19.8 meV, and its mass is 0.33. With the band's anisotropy, the coupling is taken to add to the polaron's mass as α = 1.45 would in a round band. By direction and band, the masses run from about 0.11 to 1.9 or more, so one mass stands for them only roughly. Another valley at a point near k = (0.61, 0.39, −0.38), 0.08 eV further from the gap, is left out.", "Holes, at the zone-boundary point k = (0.5, 0.5, −0.5): the conductivity mass is 1.4, and α uses ⟨√m⟩² = 1.8. Summed over the polar modes, α is 2.77, and with a mean phonon of 16 meV the length √(ħ/2mω) is 11.3 Å. The polaron is bound by 47.2 meV, and its mass is 2.9. With the band's anisotropy, the coupling is taken to add to the polaron's mass as α = 3.46 would in a round band. By direction and band, the masses run from about 0.64 to 11 or more, so one mass stands for them only roughly.", "With so narrow a calculated gap, ε∞ and a light band's mass can be far off, and the polarons' values with them.", "The remaining notes are on the crystal's structure and ground state.", "At its size, the gap in r²SCAN+rVV10 is typically 20 to 40% too narrow, by our tests, and can be under half the real one."]}, "run_times": {"this_property": ["r²SCAN+rVV10 finite-difference Γ-point phonons with their ground state (6 atoms, 120 k-points): 24 s on 16 vCPUs (AMD EPYC).", "r²SCAN DFPT permittivity and Born charges with their ground state (6 atoms, 120 k-points, 800-point k-mesh for the density and further k-points of its own for the field's response): 1.8 min on 16 vCPUs (AMD EPYC).", "r²SCAN+rVV10 single point with band energies, 5 runs (6 atoms, 60 k-points): from 10 s (bands at 5 k-points) to 19 s (bands at 55 k-points) on 4 vCPUs (Intel Xeon), summing to 73 s.", "r²SCAN+rVV10 single point with band energies (6 atoms, 60 k-points, bands at 189 k-points): 9 s on 16 vCPUs (AMD EPYC).", "Together these used 43 vCPU-minutes."]}}